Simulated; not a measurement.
{"formula": "Sr3MgGa2", "space_group": "P4/mmm", "property": "plasma frequency and Fermi velocity", "method": {"name": "r²SCAN", "program": "The DFT code and BoltzTraP2 26.3.1", "known_error": "In our tests on 28 metals, its plasma frequencies missed the measured ones by 13% in the median and were mostly too high, most of all in the magnets Fe and FeSn, at 1.7 and 2.6 times the measured."}, "notes": ["BoltzTraP2 interpolated the bands from 270 irreducible k-points. The sums over the Fermi surface are at 300 K, without spin–orbit coupling. The plasma frequency is Drude's, unscreened. All electrons are taken to have one mean free path λ, which isn't calculated. Correlations that make electrons heavier are left out."], "structure": {"cell": {"a": 3.921, "c": 12.303}, "sites": [["Sr", "1a", 0, 0, 0], ["Sr", "2g", 0, 0, 0.3064], ["Mg", "1d", 0.5, 0.5, 0.5], ["Ga", "2h", 0.5, 0.5, 0.1568]], "relaxed_in": "r²SCAN", "starting_structure": "a calculated one from the Alexandria database"}, "values": {"plasma_frequency_eV": 4.3, "rms_fermi_velocity_1e5_m_per_s": 5.97, "resistivity_times_mean_free_path_1e-16_ohm_m2": 16.7, "lowest_plasma_frequency_eV": 3.7, "highest_plasma_frequency_eV": 4.58, "resistivity_times_mean_free_path_along_best_axis_1e-16_ohm_m2": 15.4, "resistivity_times_mean_free_path_along_worst_axis_1e-16_ohm_m2": 19.8}, "ground_state": {"method": "r²SCAN", "program": "dft", "energy_above_hull_meV_per_atom": 89, "magnetic_order": "none"}, "notes_on_the_results": {"notes": ["The plasma frequency is 4.58 eV in the ab plane and 3.70 along c, with a root mean square of 4.30. On their own k-mesh, these sums have 0.63 states per eV and atom at the Fermi level.", "The resistivity times λ is 15.4 × 10⁻¹⁶ Ω m² in the ab plane and 19.8 along c, with a harmonic mean of 16.7."]}, "run_times": {"this_property": ["r²SCAN single point with band energies, 2 runs (6 atoms, 256 k-points): 9 s (bands at 56 k-points) and 9 s (bands at 126 k-points) on 4 vCPUs (AMD EPYC).", "r²SCAN single point with band energies, 3 runs (6 atoms, 256 k-points): from 8 s to 12 s (both of those: bands at 320 k-points) on 16 vCPUs, summing to 29 s.", "BoltzTraP2, band interpolation and Boltzmann transport, 3 runs (6 atoms, 6 bands): from 8 s (56 irreducible k-points) to 10 s (270 irreducible k-points) on 4 vCPUs (AMD EPYC), summing to 26 s.", "Together these used 11 vCPU-minutes."]}}